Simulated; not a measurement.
{"series": "on α-cristobalite SiO₂(101) with 4.9 single silanols per nm²: first Sn(tBu)(NMe₂)₃ binds at O–H and loses NMe₂ as HNMe₂; and in this step HY replaces the grafted group's NMe₂ with Y, releasing HNMe₂", "what_changes": "the molecule HY", "about": "These values are gathered from the members' own records, and the series may have further members that aren't given here. A pair of members is compared in the methods that have both. The methods disagree on it if two put it in opposite orders, each by more than any stated margin, and it's otherwise too close to tell if one is within that margin. Signs are counted likewise. A percentage is null where the mean size is within the margin. Agreement between methods doesn't show that they're right.", "quantities": [{"quantity": "the adsorption energy, in eV", "methods_and_checks": ["Plane-wave PAW DFT on slabs in VASP 6.6.1, with no zero-point terms. A learned potential proposed the structures, r²SCAN+rVV10 converged them, and any other method is a single point on those. This sort of step missed our check against measurements. Against 4 measured apparent activation energies, of silanes with silica's OH and of water with Al–CH₃, with zero-point terms added, r²SCAN+rVV10 was off by 0.27 eV on average (31% of their mean size), and too low in 2. On the same structures the error was 0.26 eV (30%) in HSE06-D3(BJ), 0.28 eV (33%) in rev-vdW-DF2, 0.48 eV (56%) in RPBE. Of 5 differences over 0.3 eV between those cases, r²SCAN+rVV10 had the right sign in 3, and was off by 0.45 eV (55%) on average. One reference was measured in supercritical CO₂, and one is our slope through two measured rates. No barrier of a metal precursor, or on a nitride, was checked. As a rough test of energies, one molecule's ligand exchanges in r²SCAN+rVV10 released this share of a whole cycle's measured heat, which includes the film's condensation: 72% for Al₂O₃. These checks, and any counts of repeated searches, are from calculations in our DFT code, another code. On our DFT code's structures for 81 cases, VASP's barriers and energies differed from that code's by a mean 0.016 eV in r²SCAN+rVV10 (1.4% of their mean size), by 0.009 eV or less in HSE06-D3(BJ) and RPBE (under 1%), and by 0.031 eV in rev-vdW-DF2 (3%). In the 38 quickest of 64 cases that were repeated whole, r²SCAN+rVV10's values differed by a median 0.013 eV (1%). But three of those searches ended with another path or site, and had values up to fourfold, or 1.5 eV, apart. RPBE has no dispersion term, so can put a state that dispersion binds, as it does a large adsorbed molecule, far too high. The methods' agreement is therefore also counted without it. A value “on a cluster” is a hybrid's on the slab, corrected to the named method on a cluster that is cut from it, and so isn't independent of that hybrid's."], "members": [{"member": "H₂O", "r²SCAN+rVV10": -0.74, "CCSD(T) on a cluster": -0.67, "HSE06-D3(BJ)": -0.7, "rev-vdW-DF2": -0.67, "RPBE": -0.28, "ωB97M-V on a cluster": -0.67}, {"member": "NH₃", "note": "Its own record lists a doubt.", "r²SCAN+rVV10": -0.67, "CCSD(T) on a cluster": -0.66, "HSE06-D3(BJ)": -0.67, "rev-vdW-DF2": -0.63, "RPBE": -0.31, "ωB97M-V on a cluster": -0.67}], "agreement": {"margin": 0.03, "all methods but CCSD(T) on a cluster and RPBE and ωB97M-V on a cluster": {"on_each_member's_sign": {"agree": 2, "disagree": 0}, "on_each_pair's_order": {"agree": 0, "disagree": 0, "too_close_to_tell": 1}}, "all methods": {"on_each_member's_sign": {"agree": 2, "disagree": 0}, "on_each_pair's_order": {"agree": 0, "disagree": 0, "too_close_to_tell": 1}}, "HSE06-D3(BJ) against r²SCAN+rVV10": {"on_each_member's_sign": {"agree": 2, "disagree": 0}, "on_each_pair's_order": {"agree": 0, "disagree": 0, "too_close_to_tell": 1}, "mean_difference": 0.02, "mean_absolute_difference_as_percent_of_the_mean_size": 2.8, "mean_absolute_difference_in_changes_between_members_as_percent_of_their_mean_size": 57.1}, "rev-vdW-DF2 against r²SCAN+rVV10": {"on_each_member's_sign": {"agree": 2, "disagree": 0}, "on_each_pair's_order": {"agree": 1, "disagree": 0}, "mean_difference": 0.055, "mean_absolute_difference_as_percent_of_the_mean_size": 7.8, "mean_absolute_difference_in_changes_between_members_as_percent_of_their_mean_size": 42.9}, "CCSD(T) on a cluster against r²SCAN+rVV10": {"on_each_member's_sign": {"agree": 2, "disagree": 0}, "on_each_pair's_order": {"agree": 0, "disagree": 0, "too_close_to_tell": 1}, "mean_difference": 0.04, "mean_absolute_difference_as_percent_of_the_mean_size": 5.7, "mean_absolute_difference_in_changes_between_members_as_percent_of_their_mean_size": 85.7}, "RPBE against r²SCAN+rVV10": {"on_each_member's_sign": {"agree": 2, "disagree": 0}, "on_each_pair's_order": {"agree": 0, "disagree": 0, "too_close_to_tell": 1}, "mean_difference": 0.41, "mean_absolute_difference_as_percent_of_the_mean_size": 58.2, "mean_absolute_difference_in_changes_between_members_as_percent_of_their_mean_size": 142.9}, "ωB97M-V on a cluster against r²SCAN+rVV10": {"on_each_member's_sign": {"agree": 2, "disagree": 0}, "on_each_pair's_order": {"agree": 0, "disagree": 0, "too_close_to_tell": 1}, "mean_difference": 0.035, "mean_absolute_difference_as_percent_of_the_mean_size": 5.0, "mean_absolute_difference_in_changes_between_members_as_percent_of_their_mean_size": 100.0}}}, {"quantity": "the reaction energy, in eV", "methods_and_checks": ["Plane-wave PAW DFT on slabs in VASP 6.6.1, with no zero-point terms. A learned potential proposed the structures, r²SCAN+rVV10 converged them, and any other method is a single point on those. This sort of step missed our check against measurements. Against 4 measured apparent activation energies, of silanes with silica's OH and of water with Al–CH₃, with zero-point terms added, r²SCAN+rVV10 was off by 0.27 eV on average (31% of their mean size), and too low in 2. On the same structures the error was 0.26 eV (30%) in HSE06-D3(BJ), 0.28 eV (33%) in rev-vdW-DF2, 0.48 eV (56%) in RPBE. Of 5 differences over 0.3 eV between those cases, r²SCAN+rVV10 had the right sign in 3, and was off by 0.45 eV (55%) on average. One reference was measured in supercritical CO₂, and one is our slope through two measured rates. No barrier of a metal precursor, or on a nitride, was checked. As a rough test of energies, one molecule's ligand exchanges in r²SCAN+rVV10 released this share of a whole cycle's measured heat, which includes the film's condensation: 72% for Al₂O₃. These checks, and any counts of repeated searches, are from calculations in our DFT code, another code. On our DFT code's structures for 81 cases, VASP's barriers and energies differed from that code's by a mean 0.016 eV in r²SCAN+rVV10 (1.4% of their mean size), by 0.009 eV or less in HSE06-D3(BJ) and RPBE (under 1%), and by 0.031 eV in rev-vdW-DF2 (3%). In the 38 quickest of 64 cases that were repeated whole, r²SCAN+rVV10's values differed by a median 0.013 eV (1%). But three of those searches ended with another path or site, and had values up to fourfold, or 1.5 eV, apart. RPBE has no dispersion term, so can put a state that dispersion binds, as it does a large adsorbed molecule, far too high. The methods' agreement is therefore also counted without it. A value “on a cluster” is a hybrid's on the slab, corrected to the named method on a cluster that is cut from it, and so isn't independent of that hybrid's."], "members": [{"member": "H₂O", "r²SCAN+rVV10": -0.35, "HSE06-D3(BJ)": -0.28, "rev-vdW-DF2": -0.27, "RPBE": -0.78}, {"member": "NH₃", "note": "Its own record lists a doubt.", "r²SCAN+rVV10": -0.04, "CCSD(T) on a cluster": 0.01, "HSE06-D3(BJ)": -0.05, "rev-vdW-DF2": 0.02, "RPBE": -0.39, "ωB97M-V on a cluster": -0.02}], "agreement": {"margin": 0.03, "all methods but RPBE and CCSD(T) on a cluster and ωB97M-V on a cluster": {"on_each_member's_sign": {"agree": 1, "disagree": 0, "too_close_to_tell": 1}, "on_each_pair's_order": {"agree": 1, "disagree": 0}}, "all methods": {"on_each_member's_sign": {"agree": 1, "disagree": 0, "too_close_to_tell": 1}, "on_each_pair's_order": {"agree": 1, "disagree": 0}}, "HSE06-D3(BJ) against r²SCAN+rVV10": {"on_each_member's_sign": {"agree": 2, "disagree": 0}, "on_each_pair's_order": {"agree": 1, "disagree": 0}, "mean_difference": 0.03, "mean_absolute_difference_as_percent_of_the_mean_size": 20.5, "mean_absolute_difference_in_changes_between_members_as_percent_of_their_mean_size": 25.8}, "rev-vdW-DF2 against r²SCAN+rVV10": {"on_each_member's_sign": {"agree": 1, "disagree": 0, "too_close_to_tell": 1}, "on_each_pair's_order": {"agree": 1, "disagree": 0}, "mean_difference": 0.07, "mean_absolute_difference_as_percent_of_the_mean_size": 35.9, "mean_absolute_difference_in_changes_between_members_as_percent_of_their_mean_size": 6.5}, "RPBE against r²SCAN+rVV10": {"on_each_member's_sign": {"agree": 2, "disagree": 0}, "on_each_pair's_order": {"agree": 1, "disagree": 0}, "mean_difference": -0.39, "mean_absolute_difference_as_percent_of_the_mean_size": 200.0, "mean_absolute_difference_in_changes_between_members_as_percent_of_their_mean_size": 25.8}}}]}